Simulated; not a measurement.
{"material": "amorphous SiO₂/largely crystalline HfO₂ with an oxide layer of 75% Lu and 25% Sn", "family": "dipole layers between amorphous silica and largely crystalline hafnia", "design": {"dopant": "Sn", "codopant": "Lu", "share": 75}, "added_cations_1e14_per_cm2": {"Lu": 5.44, "Sn": 1.81}, "method": "Learned potentials made this structure. NEP89 quenched the two films, and PET-MAD relaxed them, and then, with every mass set to 25 u, melted the middle of the stack at 5000 K, held it at 3200 K for 4.5 ps, cooled it to 1400 K in 9 ps and then to 100 K, and relaxed it. r²SCAN at 500 eV (PAW, Γ point, dipole correction) then relaxed it for up to 12 steps, towards 0.12 eV/Å. Atoms tagged 0 stayed where the potentials put them, and those tagged 2 moved as one body. The undoped stacks' and crystalline oxides' values were calculated beforehand in the DFT code, with the same PAW files. A threshold shift is the vacuum step of a blank, which is the same stack with a layer of HfO₂, less this stack's.", "check_against_measurements": "This method missed its check: for six elements, differences between mean shifts were 0.32 V off, where 0.25 was allowed and predicting no change gives 0.44. That supports a large change's direction, and not its size. The other quantities are unchecked. No measured shift was compared for Lu. No measured shift was compared for Sn.", "limits": "There is no silicon channel, gate metal or fixed charge, and the layer was put at the interface by hand. The potentials have no explicit long-range electrostatics. PET-MAD's energies favour large dipoles more than r²SCAN's do, so it probably exaggerates differences between layers. The slab's free faces can set its gap. The melt's height is fixed by an assumed volume for each oxide, which the added thickness mostly repeats.", "note": "This is one small glass. Its step scatters from glass to glass by 0.6 to 1.2 V, depending on the layer, so only the mean of many is a prediction. A state's shares are as the DFT code divides it among the atoms, and another division would give other shares.", "zero_of_the_shifts": "The blank only adds HfO₂ to HfO₂, which should shift nothing, yet its vacuum step lies 0.26 ± 0.05 V from that of the stack with no layer, for an unknown cause. So the zero of these shifts is unsure by about that much, and those from the blank were mostly more negative than the measured ones.", "threshold_shift_of_all_cells_V": {"mean": -0.332, "standard_error": 0.072, "cells": 120, "mean_from_the_stack_with_no_layer": -0.061}, "r2SCAN": {"vacuum_step_hafnia_less_silica_eV": -1.659, "slab_gap_eV": 3.605, "highest_filled_state_shares": {"Si": 0.0, "O": 0.93, "Hf": 0.04, "Lu": 0.01, "Sn": 0.0}, "lowest_empty_state_shares": {"Si": 0.02, "O": 0.56, "Hf": 0.09, "Lu": 0.03, "Sn": 0.31}, "threshold_shift_V": 0.264, "largest_force_left_eV_per_angstrom": 0.873, "dopants": {"Lu": {"effective_coordination_number": 5.43, "oxygen_bond_angstrom": 2.222, "share_of_its_oxygens_on_Si": 0.62, "share_of_its_oxygens_on_Hf": 0.45}, "Sn": {"effective_coordination_number": 4.67, "oxygen_bond_angstrom": 2.028, "share_of_its_oxygens_on_Si": 0.2, "share_of_its_oxygens_on_Hf": 0.8}}, "Si_O_Si_bridges": 38, "oxygens_on_one_Si": 20, "O_O_bonds": 0}, "structure_from_the_learned_potentials": {"cell_angstrom": [10.5, 10.5, 29.0], "elements": "Si O O Si O O O O O O O O O O Si O O O O Si O Si O Si O O O Si O O Si O Si Si O O O O O Si O O Si Si Si Si Si O O O O O O Si Si O O O Si Si Si Si O O O O O O Si Si O O O O Hf O O Hf Hf O O Hf O O O O O Hf Hf O O Hf Hf O O Hf O O O O O Hf O O O Hf Hf Hf O O Hf O O O Hf O O O O O O O O Hf O Hf Hf Hf Hf O O O O O O O O Hf Hf Hf Hf O O O O Lu O Lu Lu Sn Lu Sn Lu O O O O O O O Lu O O O O", "tags": "100111110011010010000000101011011001100100010100000110010011110011111001221221222221111112221121211121212221121212221122112211212111221212221111111111111111111111111", "positions_angstrom": [[6.247, 5.659, 9.736], [6.033, 1.217, 6.385], [3.886, 8.082, 8.701], [4.458, 0.121, 14.326], [0.302, 1.482, 12.712], [9.401, 7.734, 10.535], [10.006, 0.342, 10.204], [7.065, 4.36, 10.162], [4.447, 2.524, 8.111], [1.002, 2.716, 5.348], [1.268, 4.075, 12.224], [7.622, 2.02, 11.333], [8.086, 0.843, 8.071], [1.474, 7.706, 9.849], [3.244, 1.565, 8.641], [6.092, 9.52, 7.917], [0.45, 6.385, 11.989], [9.304, 9.105, 8.12], [6.905, 5.936, 6.113], [1.547, 9.244, 5.952], [5.449, 5.414, 8.364], [9.769, 4.477, 8.581], [0.288, 3.91, 7.48], [2.596, 6.413, 6.075], [7.136, 8.054, 12.073], [10.462, 9.365, 5.673], [7.766, 9.661, 10.168], [6.982, 0.121, 7.087], [4.045, 10.005, 15.81], [5.271, 5.875, 11.028], [2.14, 1.703, 5.963], [9.036, 4.276, 11.893], [4.91, 4.921, 12.39], [4.805, 9.402, 8.888], [7.857, 9.764, 6.019], [9.195, 3.257, 9.462], [6.158, 4.408, 13.278], [8.753, 5.523, 7.89], [1.642, 5.239, 5.477], [1.864, 9.705, 13.472], [5.622, 3.816, 6.212], [9.032, 7.354, 6.056], [8.516, 5.862, 6.326], [8.102, 5.307, 16.601], [4.952, 2.414, 6.561], [10.319, 0.165, 11.823], [9.152, 8.893, 6.484], [4.192, 6.049, 6.055], [2.104, 0.169, 5.411], [2.278, 7.878, 5.37], [9.487, 4.816, 5.465], [2.732, 1.835, 10.125], [1.136, 9.668, 12.014], [5.515, 5.344, 6.728], [2.284, 7.912, 8.452], [5.096, 9.363, 10.484], [2.138, 6.531, 7.63], [2.01, 1.713, 7.599], [8.856, 10.322, 9.139], [0.227, 6.846, 10.425], [10.402, 4.839, 12.506], [8.206, 3.388, 10.772], [3.814, 0.082, 8.479], [1.738, 9.137, 7.555], [0.063, 5.47, 9.614], [0.019, 2.629, 15.752], [7.064, 7.056, 9.62], [0.898, 1.428, 18.077], [7.828, 8.079, 10.637], [0.465, 4.179, 5.89], [3.65, 2.209, 5.613], [4.005, 3.682, 12.053], [7.302, 10.213, 23.586], [2.055, 3.202, 23.603], [9.972, 10.369, 18.163], [2.055, 10.207, 23.591], [4.498, 6.699, 23.652], [2.096, 8.588, 19.386], [5.927, 3.202, 22.112], [9.742, 3.206, 23.649], [7.302, 3.21, 23.579], [0.682, 10.208, 22.119], [9.744, 6.71, 23.643], [9.088, 10.142, 12.74], [10.36, 5.187, 14.085], [8.753, 3.266, 19.837], [0.961, 3.234, 20.01], [2.17, 1.379, 19.589], [7.778, 5.105, 19.614], [2.054, 6.71, 23.602], [4.498, 3.197, 23.647], [0.684, 3.209, 22.128], [6.466, 3.094, 14.719], [9.314, 8.452, 18.121], [10.067, 4.957, 21.834], [5.25, 6.787, 17.882], [2.091, 8.455, 21.639], [4.368, 6.95, 16.09], [6.187, 10.209, 20.0], [0.816, 9.936, 14.675], [7.339, 8.457, 21.634], [10.129, 3.081, 18.351], [10.065, 8.458, 21.828], [7.928, 1.59, 14.242], [2.094, 4.96, 21.646], [8.597, 8.458, 23.216], [3.346, 1.45, 23.224], [7.447, 1.481, 19.516], [1.548, 6.668, 19.775], [7.34, 4.965, 21.63], [7.779, 8.385, 19.526], [4.498, 10.2, 23.65], [1.327, 8.922, 17.499], [9.744, 10.208, 23.642], [8.594, 1.457, 23.213], [7.338, 1.458, 21.628], [8.808, 1.59, 17.971], [1.265, 4.419, 17.744], [10.066, 1.461, 21.829], [4.811, 1.451, 21.828], [5.39, 9.602, 13.473], [6.794, 5.365, 17.67], [4.816, 4.954, 21.837], [3.346, 8.449, 23.225], [6.202, 3.388, 19.861], [0.822, 4.447, 15.723], [8.594, 4.957, 23.216], [2.878, 8.195, 16.109], [5.928, 10.203, 22.117], [0.839, 10.136, 19.962], [6.188, 6.676, 19.915], [3.699, 8.134, 18.198], [2.09, 1.462, 21.64], [4.814, 8.451, 21.834], [8.651, 10.292, 19.716], [7.304, 6.709, 23.595], [6.45, 8.436, 17.938], [0.685, 6.708, 22.125], [5.933, 6.704, 22.122], [3.35, 4.951, 23.23], [2.288, 4.819, 19.41], [3.397, 2.848, 19.09], [9.395, 10.216, 16.181], [3.36, 10.328, 19.391], [4.101, 5.21, 18.575], [5.078, 10.084, 18.165], [5.298, 1.479, 14.16], [2.449, 2.369, 12.06], [5.059, 8.02, 12.104], [9.824, 1.029, 14.683], [7.115, 0.374, 12.552], [5.083, 3.362, 18.148], [2.161, 6.067, 13.613], [2.43, 4.347, 14.804], [5.971, 1.499, 18.069], [4.167, 6.211, 13.088], [5.229, 3.473, 16.222], [2.69, 8.348, 13.852], [8.798, 6.689, 19.96], [1.371, 6.845, 15.657], [10.022, 8.118, 16.136], [3.022, 0.415, 13.456], [8.522, 6.699, 15.989], [7.928, 4.112, 15.58], [9.174, 4.799, 17.752]]}, "structure_after_r2SCAN": {"cell_angstrom": [10.5, 10.5, 29.0], "elements": "Si O O Si O O O O O O O O O O Si O O O O Si O Si O Si O O O Si O O Si O Si Si O O O O O Si O O Si Si Si Si Si O O O O O O Si Si O O O Si Si Si Si O O O O O O Si Si O O O O Hf O O Hf Hf O O Hf O O O O O Hf Hf O O Hf Hf O O Hf O O O O O Hf O O O Hf Hf Hf O O Hf O O O Hf O O O O O O O O Hf O Hf Hf Hf Hf O O O O O O O O Hf Hf Hf Hf O O O O Lu O Lu Lu Sn Lu Sn Lu O O O O O O O Lu O O O O", "tags": "100111110011010010000000101011011001100100010100000110010011110011111001221221222221111112221121211121212221121212221122112211212111221212221111111111111111111111111", "positions_angstrom": [[6.301, 5.707, 9.667], [6.033, 1.217, 6.385], [3.886, 8.082, 8.701], [4.282, 0.153, 14.103], [0.287, 1.46, 12.68], [9.421, 7.774, 10.527], [10.008, 0.431, 10.116], [7.017, 4.354, 10.074], [4.447, 2.524, 8.111], [1.002, 2.716, 5.348], [1.161, 4.013, 11.892], [7.569, 1.949, 11.131], [8.086, 0.843, 8.071], [1.482, 7.702, 9.841], [3.244, 1.565, 8.641], [6.092, 9.52, 7.917], [0.438, 6.36, 11.937], [9.304, 9.105, 8.12], [6.905, 5.936, 6.113], [1.547, 9.244, 5.952], [5.449, 5.414, 8.364], [9.769, 4.477, 8.581], [0.288, 3.91, 7.48], [2.596, 6.413, 6.075], [7.145, 8.163, 12.024], [10.462, 9.365, 5.673], [7.8, 9.685, 10.141], [6.982, 0.121, 7.087], [3.872, 9.967, 15.542], [5.333, 6.0, 10.939], [2.14, 1.703, 5.963], [8.946, 4.243, 11.766], [5.029, 4.926, 12.19], [4.805, 9.402, 8.888], [7.857, 9.764, 6.019], [9.17, 3.232, 9.386], [6.269, 4.155, 12.865], [8.753, 5.523, 7.89], [1.642, 5.239, 5.477], [1.913, 9.344, 13.085], [5.622, 3.816, 6.212], [9.032, 7.354, 6.056], [8.516, 5.862, 6.326], [8.049, 5.23, 16.171], [4.952, 2.414, 6.561], [10.3, 0.197, 11.713], [9.152, 8.893, 6.484], [4.192, 6.049, 6.055], [2.104, 0.169, 5.411], [2.278, 7.878, 5.37], [9.487, 4.816, 5.465], [2.777, 1.804, 10.148], [0.99, 9.585, 11.784], [5.515, 5.344, 6.728], [2.284, 7.912, 8.452], [5.162, 9.398, 10.48], [2.138, 6.531, 7.63], [2.01, 1.713, 7.599], [8.879, 10.349, 9.095], [0.222, 6.862, 10.396], [10.343, 4.782, 12.301], [8.136, 3.344, 10.652], [3.814, 0.082, 8.479], [1.738, 9.137, 7.555], [0.041, 5.481, 9.606], [-0.196, 2.626, 15.487], [7.143, 7.082, 9.544], [0.78, 1.327, 17.606], [7.85, 8.092, 10.595], [0.465, 4.179, 5.89], [3.65, 2.209, 5.613], [3.809, 3.983, 11.793], [7.184, 10.154, 23.123], [1.936, 3.143, 23.14], [9.864, 10.249, 17.704], [1.936, 10.148, 23.128], [4.379, 6.64, 23.189], [1.983, 8.495, 18.976], [5.808, 3.143, 21.649], [9.623, 3.147, 23.186], [7.183, 3.15, 23.116], [0.563, 10.148, 21.656], [9.625, 6.65, 23.18], [9.053, 10.223, 12.64], [10.287, 4.994, 13.88], [8.606, 3.166, 19.317], [0.809, 3.155, 19.546], [2.023, 1.303, 19.126], [7.699, 5.082, 19.163], [1.936, 6.65, 23.139], [4.38, 3.138, 23.184], [0.565, 3.15, 21.665], [6.255, 3.009, 14.455], [9.07, 8.407, 17.537], [9.949, 4.898, 21.371], [5.133, 6.706, 17.38], [1.972, 8.396, 21.176], [4.327, 7.009, 15.63], [6.06, 10.175, 19.53], [1.159, 9.128, 14.486], [7.22, 8.398, 21.171], [9.99, 2.985, 17.84], [9.947, 8.399, 21.365], [7.527, 1.421, 14.0], [1.975, 4.9, 21.183], [8.478, 8.398, 22.753], [3.228, 1.391, 22.762], [7.332, 1.402, 19.035], [1.397, 6.595, 19.37], [7.222, 4.906, 21.167], [7.633, 8.325, 19.047], [4.379, 10.14, 23.187], [1.135, 8.721, 17.134], [9.625, 10.148, 23.179], [8.475, 1.398, 22.75], [7.219, 1.399, 21.165], [8.678, 1.45, 17.471], [1.188, 4.325, 17.34], [9.948, 1.401, 21.366], [4.692, 1.391, 21.365], [5.397, 9.735, 13.369], [6.767, 5.409, 17.244], [4.697, 4.894, 21.374], [3.228, 8.39, 22.762], [6.074, 3.305, 19.436], [0.908, 4.3, 15.347], [8.475, 4.898, 22.754], [2.702, 8.115, 15.758], [5.81, 10.144, 21.654], [0.712, 10.062, 19.506], [6.108, 6.621, 19.479], [3.548, 8.019, 17.779], [1.972, 1.403, 21.177], [4.696, 8.392, 21.371], [8.54, 10.209, 19.26], [7.185, 6.649, 23.132], [6.279, 8.378, 17.486], [0.566, 6.649, 21.662], [5.814, 6.644, 21.659], [3.231, 4.891, 22.767], [2.157, 4.753, 19.006], [3.264, 2.795, 18.711], [9.515, 10.14, 15.628], [3.215, 10.266, 18.908], [3.97, 5.179, 18.2], [4.928, 10.02, 17.688], [4.753, 1.68, 13.948], [2.504, 2.397, 12.11], [4.998, 7.999, 12.15], [9.475, 1.146, 14.355], [7.001, 0.142, 12.091], [4.932, 3.311, 17.779], [2.361, 5.763, 13.181], [2.416, 3.898, 14.306], [5.841, 1.468, 17.557], [4.464, 6.092, 13.17], [5.036, 3.676, 15.9], [2.894, 8.044, 13.006], [8.715, 6.667, 19.496], [1.48, 6.535, 15.225], [10.002, 7.946, 15.622], [2.881, 0.189, 13.172], [8.45, 6.556, 15.418], [7.778, 3.905, 15.33], [9.122, 4.796, 17.344]]}, "run_times": ["melt and quench of 2 cells with the learned potential PET-MAD, 64 runs (165 atoms): 3,863 to 7,156 s each on 4 vCPUs (AMD EPYC).", "r²SCAN relaxation, 128 runs (165 atoms): 141 to 1,082 s each on 16 vCPUs (AMD EPYC, Intel Xeon).", "HSE06 single point, 4 runs (165 atoms): 471 to 678 s each on 16 vCPUs (AMD EPYC)."]}